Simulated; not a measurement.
{"formula": "Dy4Ni13C4", "space_group": "Cmmm", "property": "plasma frequency and Fermi velocity", "method": {"name": "r²SCAN", "program": "Our DFT code and BoltzTraP2 26.3.1", "known_error": "In our tests on 28 metals, its plasma frequencies missed the measured ones by 13% in the median and were mostly too high, most of all in the magnets Fe and FeSn, at 1.7 and 2.6 times the measured."}, "notes": ["BoltzTraP2 interpolated the bands from 2333 irreducible k-points. The sums over the Fermi surface are at 300 K, without spin–orbit coupling. The plasma frequency is Drude's, unscreened. All electrons are taken to have one mean free path λ, which isn't calculated. Correlations that make electrons heavier are left out.", "The remaining notes are on the crystal's structure and ground state.", "Dy is calculated as trivalent, with its 4f electrons held in the core, so their moment and levels are left out. Its PAW file is pslibrary's, regenerated with an added f projector that was set by agreement with VASP."], "values": {"plasma_frequency_eV": 2.04, "rms_fermi_velocity_1e5_m_per_s": 2.0, "resistivity_times_mean_free_path_1e-16_ohm_m2": 26.5, "lowest_plasma_frequency_eV": 1.82, "highest_plasma_frequency_eV": 2.14, "resistivity_times_mean_free_path_along_best_axis_1e-16_ohm_m2": 24.2, "resistivity_times_mean_free_path_along_worst_axis_1e-16_ohm_m2": 29.8}, "structure": {"cell": {"a": 11.631, "b": 11.872, "c": 3.831}, "sites": [["Dy", "4g", 0.1526, 0, 0], ["Dy", "4i", 0, 0.3122, 0], ["Ni", "2c", 0.5, 0, 0.5], ["Ni", "4e", 0.25, 0.25, 0], ["Ni", "4g", 0.3772, 0, 0], ["Ni", "8q", 0.1077, 0.1771, 0.5], ["Ni", "8q", 0.1821, 0.3918, 0.5], ["C", "4f", 0.25, 0.25, 0.5], ["C", "4j", 0, 0.0572, 0.5]], "relaxed_in": "r²SCAN", "starting_structure": "a calculated one from the Materials Project"}, "ground_state": {"method": "r²SCAN", "program": "our DFT code", "energy_above_hull_meV_per_atom": 1, "magnetic_order_without_4f_moments": "none"}, "notes_on_the_results": {"notes": ["The plasma frequency is 2.14 eV along a, 2.13 along b and 1.82 along c, with a root mean square of 2.04. On their own k-mesh, these sums have 0.50 states per eV and atom at the Fermi level.", "The resistivity times λ is 24.2 × 10⁻¹⁶ Ω m² along a, 26.1 along b and 29.8 along c, with a harmonic mean of 26.5."]}, "run_times": {"this_property": ["Our DFT code, r²SCAN single point with band energies, 13 runs (21 atoms, 160 k-points): from 18 s (bands at 59 k-points) to 60 s (bands at 320 k-points) on 16 vCPUs (AMD EPYC), summing to 10 min.", "BoltzTraP2, band interpolation and Boltzmann transport, 5 runs (21 atoms, 10 bands): from 4 s (59 irreducible k-points) to 33 s (2,333 irreducible k-points) on 4 vCPUs (AMD EPYC), summing to 51 s.", "Together these used 2.9 vCPU-hours."]}}